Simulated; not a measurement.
{"formula": "YUSe4", "space_group": "C2/m", "property": "magnetic ordering temperature, exchange couplings and magnons", "method": {"name": "r²SCAN+rVV10 fit to collinear orders' energies, with a classical Monte Carlo", "program": "The DFT code and UppASD 6.0.2", "known_error": "Our tests had too few crystals with such spins to give its error."}, "notes": ["The couplings are from the energies of collinear orders, with the relaxed crystal held. 16 runs were made, in cells of up to 24 atoms. The k-meshes have 18 to 36 points.", "The Curie–Weiss temperature is much rougher than an ordering temperature, and can have the wrong sign where couplings compete.", "With the same couplings, quantum spins S would have mean-field and Curie–Weiss temperatures (S + 1)/S times as large as these classical ones.", "The remaining notes are on the crystal's structure and ground state.", "A partly filled 5f shell has several states in r²SCAN, and a calculation can end in one that is up to 0.1 eV per atom above the lowest, with another gap and another ranking of the magnetic orders.", "The ground state's moments on uranium are the spins alone, without the orbital moments that spin–orbit coupling brings. The real moments on uranium, and their order, may be quite different, or they may vanish.", "r²SCAN puts the filled 5f levels of uranium too high and the empty ones too low, so the real gap may be much wider than r²SCAN's.", "r²SCAN+rVV10 can choose the wrong magnetic order, or give one to a crystal that really has none."], "caution": "Some of these results are doubtful; see the notes after them.", "structure": {"cell": {"a": 12.502, "b": 4.151, "c": 7.048, "beta": 101.18}, "sites": [["Y", "2a", 0, 0, 0], ["U", "2d", 0, 0.5, 0.5], ["Se", "4i", 0.1227, 0, 0.388], ["Se", "4i", 0.3772, 0, 0.1369]], "relaxed_in": "r²SCAN+rVV10", "starting_structure": "a calculated one from the Alexandria database"}, "values": {"neel_temperature_K": null}, "ground_state": {"method": "r²SCAN+rVV10", "program": "dft", "energy_above_hull_meV_per_atom": 61, "magnetic_order": "antiferromagnetic"}, "notes_on_the_results": {"notes": ["Because of the f moments of U, none of the figures below is given as a value.", "They are fitted to E = −Σ J e·e over pairs of unit vectors, so a positive J favours parallel spins. There are 5 couplings, out to 8.3 Å, which take in those of longer bonds. Of the couplings, 2 are too small to tell from none, and taken as none. The fit misses the energies by 0.61 meV per spin, where those energies span 13 meV per spin. So large a misfit could hide weak couplings that matter, so the results are rough. The spins are U 1.0 μB, as their shares of the net moment when all are parallel. Spin–orbit coupling is left out, and the functional describes the f moments of U badly, so what follows may be far from the truth.", "The chief couplings in meV, each with the first atom's number of such neighbours and how their spins lie: U–U −4.24 (2 at 4.15 Å, opposed), −0.86 (4 at 8.18 Å, opposed), −0.62 (2 at 8.30 Å, parallel).", "All of one atom's couplings add up to: U +10.7 meV. In such a sum each counts as positive where it favours this order. In the model, parallel spins lie 12 meV per spin above this order, with the structure held.", "In the model this order is stable against every small turn, so no spiral, canting or other order lies lower.", "In a classical Monte Carlo (UppASD) it orders at 16 K, against 41 K in mean field. In one direction its order has next to no stiffness, since its layers or chains are hardly coupled or since couplings cancel, and a lone layer or chain of such spins never quite orders. So the Monte Carlo's figure is only an estimate: the temperature at which the order spreads across the finite sample that was simulated, or across one of its layers. Whether and where the real crystal orders would depend on its anisotropy and on quantum fluctuations, which are left out. The Curie–Weiss temperature is −51 K for these classical spins.", "Magnons, by UppASD's linear spin-wave theory without anisotropy: their band is 22 meV wide, and long waves travel at 14 km/s in the fastest direction. The long waves' speed in the slowest direction couldn't be settled."]}, "run_times": {"this_property": ["r²SCAN+rVV10 single point, 10 runs (spin-polarised): from 13 s (12 atoms, 36 k-points) to 59 s (24 atoms, 18 k-points) on 16 vCPUs (Intel Xeon), summing to 4.5 min.", "r²SCAN+rVV10 single point, 6 runs (12 atoms, spin-polarised): from 31 s (30 k-points) to 57 s (36 k-points) on 4 vCPUs (Intel Xeon), summing to 4.3 min.", "UppASD, classical Heisenberg Monte Carlo temperature scan with the model's ground state and spin waves (2 spins and 8 couplings per cell, supercells of some thousands of spins): 28 s on 16 vCPUs (AMD EPYC).", "Together these used 96 vCPU-minutes."]}}